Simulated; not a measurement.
{"formula": "MgZn2(AsO4)2", "space_group": "P2_1/c", "property": "point defect", "of": {"defect": "Zn on Mg's site"}, "method": {"name": "HSE06 supercell at one k-point, with the atoms held where r²SCAN left them after a search in PBEsol, and corrected for its size", "program": "VASP 6.6.1, with our DFT code for the band gap and the permittivities, and pydefect 0.10.1 for the correction"}, "notes": ["Charges from +2 to −2 were calculated, in a supercell of 78 atoms whose images lie 9.9 Å apart. There, at one mean-value k-point, away from Γ, VASP relaxed 17 defect structures with PBEsol, and then, with r²SCAN, the best at each charge that the defect held. A relaxation stops, often at its first step in the second functional, once it is predicted to gain under 4 meV more in the first or 8 meV in the second, and that gain is counted. One that runs out of steps may have up to 50 meV left. The size correction (after Kumagai and Oba) uses a static permittivity of 6.4 to 8.3 by axis.", "An electron that might trap itself beside it wasn't sought.", "The remaining notes are on the crystal's structure and ground state.", "The gap in r²SCAN is typically 20 to 30% too narrow, by our tests."], "caution": "Some of these results are doubtful; see the notes after them.", "structure": {"cell": {"a": 5.296, "b": 8.401, "c": 8.871, "beta": 119.76}, "sites": [["Mg", "2a", 0, 0, 0], ["Zn", "4e", 0.0175, 0.1388, 0.6127], ["As", "4e", 0.3536, 0.6939, 0.3062], ["O", "4e", 0.1762, 0.6278, 0.7436], ["O", "4e", 0.2132, 0.5668, 0.1357], ["O", "4e", 0.2753, 0.6365, 0.4595], ["O", "4e", 0.2847, 0.1982, 0.1155]], "relaxed_in": "r²SCAN", "starting_structure": "a calculated one from the Materials Project"}, "values": {"stable_charges": null, "transition_levels": null}, "ground_state": {"method": "r²SCAN", "program": "our DFT code", "energy_above_hull_meV_per_atom": 0, "magnetic_order": "none"}, "notes_on_the_results": {"notes": ["VASP then ran HSE06 on two of the defect's structures and on the perfect cell, with the atoms held. Those are the states that were stable in r²SCAN or might become so, and the hybrid hasn't tested any other charge. The valence-band top is the perfect cell's highest level, moved by r²SCAN's step from its k-point to the true top, and the gap of 4.9 eV is HSE06's by our DFT code.", "Its levels in HSE06 aren't settled, since the study in r²SCAN, with self-interaction taken out, traps a hole on it, and the hybrid binds it less than that study does, and by under 0.6 eV if at all, on a structure from that study.", "Counting from the valence-band top, the study from r²SCAN's energies, in the same gap, has (+1/0) at 0.92 eV. That study's energy at a charge of +1 isn't plain r²SCAN's, whose self-interaction tends to spread a carrier. The trapped hole's energy is taken from its orbital, as calculated in the same structure without that carrier. Not all of that study's levels are settled.", "These further numbers aren't settled. By HSE06's own states, at +1 and 0, (+1/0) lies 0.44 eV above the valence-band top."], "on_the_method": {"known_error": "This sort of defect wasn't checked systematically, but donors' levels deeper than 0.1 eV were 0.3 eV from measured ones on average, and anion vacancies' 0.5 eV."}}, "run_times": {"this_property": ["Our DFT code, r²SCAN single point (26 atoms, 36 k-points): 28 s on 4 vCPUs (Intel Xeon).", "Our DFT code, HSE06 single point with band energies (26 atoms, 20 k-points, bands at 4 k-points): 2.4 min on 16 vCPUs (Intel Xeon).", "Our DFT code, r²SCAN single point with band energies (26 atoms, 60 k-points, bands at 4 k-points): 6 s on 16 vCPUs (AMD EPYC).", "Our DFT code, r²SCAN DFPT Γ-point phonons, permittivity and Born charges with their ground state (26 atoms, 36 k-points, further k-points of its own for the field's response): 1.9 min on 16 vCPUs (Intel Xeon).", "pydefect, finite-size charge corrections, 24 runs: 2 to 5 s each on 4 vCPUs (AMD EPYC), summing to 71 s.", "Its runs, timed or not, include those on the perfect crystal, and the semilocal search for the defect's structures."]}}